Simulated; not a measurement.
{"formula": "CeUH2Br4", "space_group": "P-6m2", "property": "magnetic ground state among collinear orders", "method": {"name": "r²SCAN+rVV10", "program": "dft", "known_error": "On compounds of Ce, Yb and the actinides in our tests, it told rightly whether a magnet has a net moment or is an antiferromagnet in 29 of 41, and gave moments to 30 of 43 that have no magnetic order. Its competing phases and elements may have used any of our builds. Put on one zero, their energies agreed within 0.13 meV per atom in nine of ten, but about one magnetic run in fifty ended in another state."}, "notes": ["The moments are spins alone, and a site's is that within a sphere whose radius is about 0.4 of its atom's shortest bond.", "The values with spin–orbit coupling rest on a further run, with no atom moved and the spins started along c. All the others leave it out. A small change in Ce's spin doesn't show that the coupling matters little.", "r²SCAN leaves the 4f electron of trivalent Ce at the Fermi level, which can make an insulator a metal. A partly filled 4f shell has several states in r²SCAN, and a calculation can end in one that is up to 0.1 eV per atom above the lowest.", "A partly filled 5f shell has several states in r²SCAN, and a calculation can end in one that is up to 0.1 eV per atom above the lowest, with another gap and another ranking of the magnetic orders.", "The moments on uranium are the spins alone, without the orbital moment, which opposes the spin and is usually as large or larger. The real moments on uranium, and their order, may be quite different, or they may vanish.", "r²SCAN puts the filled 5f levels of uranium too high and the empty ones too low, so the real gap may be much wider than r²SCAN's, as it was by 1.5 to 2 eV in our tests of three dioxides.", "The ground state's two gaps alone don't show whether spin–orbit coupling has inverted the bands.", "The moment on Ce is the spin alone, without the orbital moment, which opposes the spin and is usually larger."], "caution": "Some of these results are doubtful; see the notes after them.", "values": {"magnetic_order": "antiferromagnetic", "kind_of_order_is_decided_in_this_method": true, "net_moment_μB_per_formula_unit": 0.0, "site_moments_μB": {"Ce": [0.93, -0.93], "U": [2.32, -2.32]}, "with_spin_orbit": {"sizes_of_spin_moments_μB": {"Ce": 0.92, "U": 2.19}}, "without_it_on_the_same_k_points": {"sizes_of_spin_moments_μB": {"Ce": 0.93, "U": 2.33}}}, "structure": {"cell": {"a": 4.005, "c": 13.986}, "sites": [["Ce", "1a", 0, 0, 0], ["U", "1b", 0, 0, 0.5], ["H", "1c", "1/3", "2/3", 0], ["H", "1f", "2/3", "1/3", 0.5], ["Br", "2h", "1/3", "2/3", 0.3608], ["Br", "2i", "2/3", "1/3", 0.1397]], "relaxed_in": "r²SCAN+rVV10", "starting_structure": "a calculated one from the Open Quantum Materials Database"}, "ground_state": {"method": "r²SCAN+rVV10", "program": "dft", "energy_above_hull_meV_per_atom": 0}, "notes_on_the_results": {"notes": ["By their coarse meshes of k-points, the list's energies can be several meV off.", "U spins are opposed in 2/3 of the U–U pairs at 4.00 Å. Ce spins are opposed in 2/3 of the Ce–Ce pairs at 4.00 Å. The spins form alternating (100) layers, 3.5 Å apart.", "This is the lowest state found from 17 collinear starts. The list's distances and energies, per Ce or U atom, are from rougher runs with fewer k-points, on one structure close to the final one. With the two compared states relaxed and with the full k-points, this state lies 17.6 meV per Ce or U atom below parallel spins. The list leaves out further states, from +65 up.", "The starting structure's symmetry leaves electrons in a partly filled degenerate level, so strains that split it were tried too, and led to this state. Parallel spins weren't found with the same distortion, so the small difference between the two may hold more than a coupling of the spins.", "Spin–orbit coupling, which the search of orders leaves out, splits an f shell's levels by itself, so the real crystal may gain nothing by distorting.", "A distortion to a lower symmetry shifts atoms by up to 0.01 Å, which is averaged out in the structure that is given."]}}